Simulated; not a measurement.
{"formula": "KCaInCl4", "space_group": "I4mm", "property": "effective masses", "method": {"name": "r²SCAN+rVV10 without spin–orbit coupling or phonons, as the bare bands' conductivity masses, averaged over each edge's carriers at 300 K", "program": "The DFT code and BoltzTraP2 26.3.1", "known_error": "In our tests against HSE06 with spin–orbit coupling, r²SCAN's mean masses were 8% off for the electrons of 12 semiconductors and 13% off for the holes of nine, which were mostly too light."}, "notes": ["A carrier's mass is the harmonic mean over directions.", "The distance to the next band is the least at one k-point, among the states within 0.1 eV of the edge.", "Spin–orbit coupling on its heavy atoms can change the masses markedly.", "Values are capped at 50 mₑ. A heavier mass is only rough, and the interpolation's noise can make it far too light.", "Coordinates of k are in the reciprocal axes of the conventional cell.", "The remaining notes are on the crystal's structure and ground state.", "The gap of a halide in r²SCAN+rVV10 is typically 25 to 35% too narrow, by our tests."], "structure": {"cell": {"a": 5.256, "c": 15.754}, "sites": [["K", "2a", 0, 0, 0], ["Ca", "2a", 0, 0, 0.3617], ["In", "2a", 0, 0, 0.7127], ["Cl", "2a", 0, 0, 0.1925], ["Cl", "2a", 0, 0, 0.5393], ["Cl", "4b", 0, 0.5, 0.3767]], "relaxed_in": "r²SCAN+rVV10", "starting_structure": "a calculated one from the Alexandria database"}, "values": {"electron_mass_mₑ": 0.96, "electron_masses_by_direction_mₑ": {"in the ab plane": 0.64, "along c": "over 50"}, "electron_density_of_states_mass_mₑ": 3.5, "effective_density_of_conduction_states_at_300_K_per_cm3": 1.7e+20, "conduction_bottom_at": "zone-boundary point k = (0.5, 0, 0.5)", "distance_to_the_next_conduction_band_eV": 0.82, "hole_mass_mₑ": 2.0, "hole_masses_by_direction_mₑ": {"in the ab plane": 1.4, "along c": 15}, "hole_density_of_states_mass_mₑ": 5.2, "effective_density_of_valence_states_at_300_K_per_cm3": 3e+20, "valence_top_at": "near k = (0.51, 0, 0.07)", "distance_to_the_next_valence_band_eV": 0.97}, "ground_state": {"method": "r²SCAN+rVV10", "program": "dft", "energy_above_hull_meV_per_atom": 81, "magnetic_order": "none"}, "notes_on_the_results": {"notes": ["The conduction band comes within 0.02 eV of its bottom at a point near k = (0.51, 0, 0.07) too.", "Electrons, whose edge lies at the zone-boundary point k = (0.5, 0, 0.5): 0.64 mₑ in the ab plane and 510 along c, with a harmonic mean of 0.96. Their band comes within 0.02 eV of that edge at a point near k = (0.51, 0, 0.07), where the gap counts as direct. Their density-of-states mass, with all bands and valleys, is 3.53 mₑ. At the edge's own wavevector, the next band lies 0.92 eV higher. Among the states within 0.1 eV of the edge, that vertical distance falls to about 0.82 eV."]}, "run_times": {"this_property": ["r²SCAN+rVV10 single point with band energies, 2 runs (7 atoms, 36 k-points): 8 s (bands at 1 k-point) and 14 s (bands at 30 k-points) on 4 vCPUs (Intel Xeon).", "r²SCAN+rVV10 single point with band energies, 4 runs (7 atoms, 36 k-points): from 5 s (bands at 155 k-points) to 20 s (bands at 320 k-points) on 16 vCPUs, summing to 50 s.", "BoltzTraP2, band interpolation and Boltzmann transport (7 atoms, 2 bands, 419 irreducible k-points): 3 s on 4 vCPUs (AMD EPYC).", "Together these used 15 vCPU-minutes."]}}